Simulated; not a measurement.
{"material": "amorphous Ga₀.₈Nd₀.₂O₁.₅ on monolayer WSe₂", "family": "amorphous insulators on monolayer channels", "design": {"channel": "WSe2", "host": "Ga", "guest": "Nd", "share": 0.2, "nitrogen": 0}, "what": "one periodic stack of amorphous Ga₀.₈Nd₀.₂O₁.₅ and monolayer WSe₂, with two interfaces", "formula": "Ga43Nd11W12H8O85Se24", "method": "A stack is periodic, with one perfect trigonal prismatic sheet of 12 formula units between the two faces of a film of the insulator. The film was melted and quenched alone by the learned potential PET-MAD, with every mass set to 25 u, and four hydrogens on each face, which extra anions balance (two H₂O in an oxide). Restraints kept it within 21 Å, the anions apart, and each hydrogen on an anion near its face. That potential, with D3's dispersion, laid the sheet on the film and set the stack's height. Then r²SCAN+rVV10 relaxed its atoms for up to about eight steps at Γ, and r²SCAN at one other k-point lined up the sheet and the film's middle by the potentials at their atoms. The insulator's edges are medians over 6 cells of the glass alone, which PET-MAD quenched and r²SCAN relaxed. They are from PBE0 with 1/ε∞ of exact exchange, in one snapshot of PET-MAD's zero-point and 300 K vibrations. The sheet is cut from the 2H crystal, as r²SCAN+rVV10 relaxes that. Its edges are the free sheet's in HSE06, each moved as spin–orbit coupling moves r²SCAN's. The code is our DFT code, but for the crystal, the spin–orbit shifts and the glass's ε∞, which are VASP's.", "check_against_measurements": {"summary": "This method failed its check, against 20 barriers for holes by photoemission on MoS₂ and WS₂ of one or more layers. A change of insulator was 1.31 eV off (root mean square), where 0.5 was allowed and predicting no change gives 1.28. The values were 1.0 eV off, and the worst, one each of TiO₂ and ZnO, 2.5 eV. Three changes of channel on silica were 0.95 eV off, against 0.57. Six conduction edges by internal photoemission were from 0.4 eV too low to 1.4 eV too high. These figures are from before hydrogen was tethered to the anions in the melt. The channel's gap, which the barrier for electrons subtracts, is unchecked, as are the density, the permittivity and the bonds.", "properties": {}}, "known_limit": "Where our DFT code holds a lanthanide's 4f shell in the core, it uses pslibrary's PAW files with an added f projector. That projector was set by agreement with VASP, so a repeat in VASP isn't wholly independent.", "caveats": ["The barriers rest on the dipoles of the film's faces, which the potential and the assumed amount of hydrogen set, and the standard errors leave that out. The potential feels no long-range field, and nothing keeps a film unpolarised. So a stack's barriers are for the film's middle, between faces whose own can differ by 2 eV. An insulator that is grown on a sheet may meet it quite differently, and its screening of the sheet's gap isn't included.", "A stack has a gap if r²SCAN gives it over 0.3 eV at its one k-point. The others are averaged in, and the mean is unsound if they are the majority.", "The learned potential treated Nd as La. DFT has Nd with its 4f shell in the core, so the edges leave out any 4f levels.", "By our own rule, a cell is partly crystallised if its cations' strongest Bragg peak is over half a perfect crystal's. Glassy ones have 0.15 to 0.4 of it, and some lie between.", "The hybrid's gaps of these glasses can miss those of real films by about 2 eV either way. Silica's is 9.9 eV against a measured 8.9 (Afanas'ev and Stesmans, 2000).", "The quick quench leaves defects in some films, such as molecules of water, or silicon with under four anions."], "this_stack": {"electron_barrier_ev": -0.011, "hole_barrier_ev": 3.269, "r2scan_gap_at_one_k_point_ev": 1.654}, "mean_of_all_stacks": {"electron_barrier_ev": 0.267, "hole_barrier_ev": 2.991, "percent_with_a_gap": 100.0}, "partly_crystallised": false, "strongest_bragg_peak_of_the_cations": 0.205, "closest_pair_across_without_hydrogen": {"atoms": "Se–O", "angstrom": 3.09}, "hydrogens_on_no_anion": 0, "oxygens_with_two_or_more_hydrogens": 1, "quench_ps": 15.3, "structure_from_learned_potential": {"lattice_angstrom": [[11.424, 0.0, 0.0], [-5.712, 9.894, 0.0], [0.0, 0.0, 26.992]], "sites_fractional": [["W", 0.1751, 0.6646, 0.0471], ["Se", 0.8417, 0.3312, 0.9852], ["Se", 0.8419, 0.3314, 0.1081], ["W", 0.3412, 0.9972, 0.0471], ["Se", 0.0086, 0.6637, 0.9851], ["Se", 0.0082, 0.6646, 0.1087], ["W", 0.1755, 0.1626, 0.0463], ["Se", 0.842, 0.8303, 0.9847], ["Se", 0.842, 0.8313, 0.1082], ["W", 0.3419, 0.4983, 0.0471], ["Se", 0.0088, 0.1645, 0.9848], ["Se", 0.0096, 0.1632, 0.1068], ["W", 0.5084, 0.8315, 0.0472], ["Se", 0.1759, 0.4982, 0.9853], ["Se", 0.1749, 0.4974, 0.1086], ["W", 0.5089, 0.3309, 0.047], ["Se", 0.1755, 0.9966, 0.9847], ["Se", 0.1747, 0.9972, 0.1086], ["W", 0.6756, 0.6646, 0.0466], ["Se", 0.3414, 0.3305, 0.9861], ["Se", 0.3416, 0.3305, 0.1083], ["W", 0.8418, 0.9969, 0.0463], ["Se", 0.5083, 0.665, 0.9854], ["Se", 0.5092, 0.6648, 0.1084], ["W", 0.675, 0.1645, 0.047], ["Se", 0.342, 0.8311, 0.9855], ["Se", 0.3418, 0.8312, 0.109], ["W", 0.842, 0.4983, 0.0468], ["Se", 0.5084, 0.1641, 0.9854], ["Se", 0.5085, 0.1644, 0.1087], ["W", 0.0088, 0.8308, 0.0466], ["Se", 0.6752, 0.4978, 0.985], ["Se", 0.6753, 0.4981, 0.1084], ["W", 0.009, 0.3316, 0.0466], ["Se", 0.6749, 0.9979, 0.9854], ["Se", 0.6765, 0.9984, 0.1084], ["O", 0.2318, 0.0041, 0.5667], ["O", 0.3007, 0.9614, 0.6829], ["O", 0.5995, 0.3143, 0.4236], ["O", 0.6853, 0.5507, 0.363], ["Ga", 0.2413, 0.0559, 0.4397], ["Ga", 0.8459, 0.198, 0.2585], ["Ga", 0.8378, 0.9794, 0.352], ["O", 0.3767, 0.5612, 0.6343], ["Ga", 0.9948, 0.6987, 0.7225], ["O", 0.0277, 0.721, 0.8583], ["O", 0.1465, 0.6506, 0.3206], ["Ga", 0.385, 0.2355, 0.6038], ["Ga", 0.1259, 0.5381, 0.6782], ["O", 0.6388, 0.1381, 0.3727], ["O", 0.9165, 0.4172, 0.3758], ["O", 0.1542, 0.7512, 0.7603], ["Ga", 0.5438, 0.6226, 0.5085], ["O", 0.4754, 0.2582, 0.3119], ["O", 0.9196, 0.0869, 0.6269], ["Ga", 0.4018, 0.3695, 0.3005], ["O", 0.4789, 0.486, 0.8868], ["Ga", 0.9943, 0.7659, 0.475], ["O", 0.6455, 0.6034, 0.5575], ["Nd", 0.7173, 0.4093, 0.6637], ["O", 0.519, 0.184, 0.602], ["O", 0.1275, 0.5719, 0.5731], ["O", 0.1559, 0.3966, 0.3461], ["Ga", 0.047, 0.4713, 0.3251], ["O", 0.4129, 0.4392, 0.3663], ["O", 0.1828, 0.8821, 0.4689], ["Ga", 0.0894, 0.218, 0.3274], ["O", 0.7262, 0.2434, 0.7756], ["O", 0.4615, 0.9721, 0.7671], ["O", 0.1462, 0.1149, 0.4765], ["Nd", 0.4356, 0.5846, 0.8279], ["O", 0.7411, 0.0098, 0.7289], ["O", 0.5358, 0.2089, 0.7043], ["O", 0.2339, 0.5965, 0.8324], ["O", 0.9933, 0.244, 0.7691], ["Ga", 0.0992, 0.1613, 0.7973], ["Ga", 0.8441, 0.2201, 0.505], ["Ga", 0.7961, 0.916, 0.4767], ["O", 0.8413, 0.2795, 0.678], ["O", 0.2307, 0.1585, 0.6432], ["Nd", 0.5974, 0.9584, 0.5622], ["O", 0.3739, 0.8688, 0.5516], ["O", 0.7463, 0.6932, 0.8342], ["Ga", 0.6953, 0.6145, 0.7665], ["O", 0.6216, 0.8416, 0.8179], ["Ga", 0.9501, 0.4902, 0.5505], ["Ga", 0.1225, 0.4263, 0.7892], ["O", 0.5262, 0.9482, 0.6448], ["O", 0.9928, 0.587, 0.6721], ["O", 0.4023, 0.3009, 0.5402], ["Nd", 0.6176, 0.3486, 0.5119], ["Nd", 0.5886, 0.6776, 0.3211], ["Ga", 0.5839, 0.9059, 0.7622], ["O", 0.4095, 0.1147, 0.4732], ["O", 0.1781, 0.5624, 0.4264], ["O", 0.8871, 0.1746, 0.1964], ["Ga", 0.8351, 0.1921, 0.7365], ["O", 0.4607, 0.9252, 0.4341], ["O", 0.487, 0.3984, 0.6414], ["Ga", 0.0828, 0.2048, 0.4382], ["O", 0.2159, 0.129, 0.8476], ["Ga", 0.5578, 0.1201, 0.4327], ["O", 0.8378, 0.8211, 0.3397], ["Nd", 0.8203, 0.8778, 0.6683], ["Ga", 0.8687, 0.6867, 0.3601], ["O", 0.6037, 0.8, 0.4916], ["O", 0.8854, 0.4205, 0.4876], ["O", 0.6711, 0.1495, 0.2725], ["Ga", 0.3078, 0.103, 0.3152], ["O", 0.89, 0.6057, 0.3047], ["O", 0.448, 0.7638, 0.7265], ["Nd", 0.1515, 0.7898, 0.6032], ["O", 0.7418, 0.9366, 0.4155], ["O", 0.8209, 0.5575, 0.7506], ["Ga", 0.9371, 0.2531, 0.6274], ["O", 0.8799, 0.2955, 0.5691], ["Ga", 0.3186, 0.831, 0.7254], ["Ga", 0.2275, 0.4828, 0.5838], ["O", 0.9255, 0.3759, 0.2769], ["Ga", 0.5889, 0.0197, 0.32], ["O", 0.6623, 0.9105, 0.3237], ["Ga", 0.8242, 0.6627, 0.5808], ["O", 0.9437, 0.8381, 0.5991], ["O", 0.5173, 0.5104, 0.7564], ["Ga", 0.8147, 0.4174, 0.7978], ["O", 0.9684, 0.2651, 0.4542], ["O", 0.4455, 0.6786, 0.3917], ["O", 0.9799, 0.7049, 0.4118], ["O", 0.6024, 0.7757, 0.6213], ["O", 0.4074, 0.8991, 0.319], ["O", 0.2642, 0.9768, 0.2672], ["O", 0.233, 0.3532, 0.8039], ["O", 0.2066, 0.5046, 0.7299], ["O", 0.1886, 0.1442, 0.7414], ["O", 0.9582, 0.0085, 0.8239], ["O", 0.5513, 0.5011, 0.4671], ["O", 0.9175, 0.1214, 0.3028], ["O", 0.4675, 0.2173, 0.8163], ["O", 0.7491, 0.4492, 0.8532], ["O", 0.2291, 0.2124, 0.2977], ["O", 0.7757, 0.7889, 0.7464], ["O", 0.2579, 0.0212, 0.3762], ["O", 0.0274, 0.8598, 0.6952], ["Ga", 0.2984, 0.3613, 0.5097], ["O", 0.6581, 0.1511, 0.4945], ["Nd", 0.3128, 0.3728, 0.707], ["O", 0.1115, 0.3925, 0.6419], ["O", 0.0234, 0.1019, 0.3824], ["Ga", 0.4475, 0.7498, 0.6565], ["Nd", 0.0527, 0.0586, 0.5627], ["Ga", 0.5352, 0.1574, 0.7686], ["Ga", 0.8476, 0.6293, 0.8621], ["Ga", 0.9978, 0.4394, 0.4346], ["Ga", 0.5569, 0.5818, 0.6205], ["O", 0.3692, 0.5426, 0.5305], ["O", 0.7314, 0.6277, 0.649], ["Ga", 0.3228, 0.9707, 0.5174], ["Ga", 0.2909, 0.4994, 0.3974], ["Ga", 0.4775, 0.0736, 0.6574], ["Ga", 0.1824, 0.0294, 0.6943], ["Ga", 0.5477, 0.4367, 0.4047], ["Ga", 0.1174, 0.6574, 0.8223], ["O", 0.7932, 0.4789, 0.5818], ["Nd", 0.7219, 0.3502, 0.3268], ["O", 0.2528, 0.3603, 0.4437], ["Ga", 0.797, 0.8739, 0.8085], ["O", 0.2652, 0.7188, 0.6629], ["O", 0.9736, 0.6744, 0.5343], ["O", 0.9936, 0.4831, 0.7966], ["O", 0.8339, 0.0507, 0.5217], ["Nd", 0.2382, 0.781, 0.3856], ["O", 0.1571, 0.3094, 0.5539], ["O", 0.4785, 0.5188, 0.265], ["O", 0.9035, 0.8523, 0.4935], ["Ga", 0.5516, 0.8363, 0.4255], ["H", 0.9855, 0.6341, 0.2996], ["H", 0.9735, 0.2523, 0.1892], ["H", 0.3552, 0.9063, 0.2914], ["H", 0.1682, 0.921, 0.2627], ["H", 0.4278, 0.4026, 0.9046], ["H", 0.3097, 0.1601, 0.8357], ["H", 0.5351, 0.2962, 0.834], ["H", 0.1697, 0.0327, 0.8533]]}, "structure_after_r2scan": {"lattice_angstrom": [[11.424, 0.0, 0.0], [-5.712, 9.894, 0.0], [0.0, 0.0, 26.992]], "sites_fractional": [["W", 0.173, 0.6561, 0.0325], ["Se", 0.8398, 0.3234, 0.9704], ["Se", 0.8395, 0.3228, 0.0944], ["W", 0.3396, 0.9902, 0.0323], ["Se", 0.0048, 0.6549, 0.9711], ["Se", 0.0063, 0.6562, 0.0945], ["W", 0.1719, 0.1549, 0.0324], ["Se", 0.8399, 0.8222, 0.97], ["Se", 0.8395, 0.8234, 0.094], ["W", 0.3399, 0.4905, 0.0324], ["Se", 0.0064, 0.1566, 0.9702], ["Se", 0.006, 0.1557, 0.0939], ["W", 0.5068, 0.8241, 0.0325], ["Se", 0.1731, 0.4897, 0.9704], ["Se", 0.173, 0.4896, 0.0944], ["W", 0.5074, 0.3238, 0.0321], ["Se", 0.1725, 0.9889, 0.9703], ["Se", 0.1727, 0.9891, 0.0943], ["W", 0.6729, 0.6567, 0.0321], ["Se", 0.3379, 0.3215, 0.9716], ["Se", 0.3398, 0.3229, 0.0941], ["W", 0.8394, 0.9899, 0.032], ["Se", 0.5061, 0.6579, 0.9706], ["Se", 0.5067, 0.6571, 0.0943], ["W", 0.6733, 0.1565, 0.0323], ["Se", 0.3395, 0.8232, 0.9705], ["Se", 0.3397, 0.8236, 0.0942], ["W", 0.8391, 0.4893, 0.0327], ["Se", 0.5068, 0.1568, 0.9703], ["Se", 0.5067, 0.157, 0.0941], ["W", 0.0062, 0.8227, 0.0324], ["Se", 0.6752, 0.4922, 0.9701], ["Se", 0.6727, 0.4903, 0.0943], ["W", 0.0063, 0.3231, 0.0323], ["Se", 0.6729, 0.99, 0.9702], ["Se", 0.6738, 0.9904, 0.0944], ["O", 0.2226, 0.9974, 0.5705], ["O", 0.3046, 0.9701, 0.6845], ["O", 0.6023, 0.3095, 0.4302], ["O", 0.6881, 0.5412, 0.3676], ["Ga", 0.2416, 0.0576, 0.4465], ["Ga", 0.8479, 0.1958, 0.262], ["Ga", 0.8347, 0.9742, 0.3565], ["O", 0.3796, 0.5673, 0.6369], ["Ga", 0.9923, 0.7044, 0.7239], ["O", 0.0216, 0.7242, 0.8565], ["O", 0.1558, 0.6505, 0.328], ["Ga", 0.3903, 0.2494, 0.6089], ["Ga", 0.1269, 0.5448, 0.6795], ["O", 0.6463, 0.1363, 0.3795], ["O", 0.9167, 0.4182, 0.3815], ["O", 0.1534, 0.7572, 0.761], ["Ga", 0.5413, 0.6173, 0.5125], ["O", 0.4793, 0.2553, 0.321], ["O", 0.9283, 0.0905, 0.6323], ["Ga", 0.4062, 0.3668, 0.3076], ["O", 0.4866, 0.4826, 0.8779], ["Ga", 0.9962, 0.7668, 0.4801], ["O", 0.6437, 0.6071, 0.5631], ["Nd", 0.7207, 0.4148, 0.6668], ["O", 0.5211, 0.1948, 0.6042], ["O", 0.1251, 0.5724, 0.5782], ["O", 0.1542, 0.3926, 0.3524], ["Ga", 0.0488, 0.4725, 0.331], ["O", 0.4186, 0.4418, 0.373], ["O", 0.184, 0.8815, 0.4738], ["Ga", 0.0891, 0.2144, 0.3326], ["O", 0.7282, 0.2455, 0.7791], ["O", 0.4635, 0.979, 0.7692], ["O", 0.1478, 0.1196, 0.483], ["Nd", 0.4359, 0.5938, 0.8256], ["O", 0.7436, 0.0138, 0.7302], ["O", 0.5462, 0.2157, 0.7057], ["O", 0.2351, 0.6029, 0.8329], ["O", 0.9957, 0.2513, 0.771], ["Ga", 0.101, 0.1693, 0.7981], ["Ga", 0.8437, 0.2186, 0.5105], ["Ga", 0.7953, 0.914, 0.482], ["O", 0.8445, 0.2872, 0.6808], ["O", 0.2313, 0.1664, 0.6445], ["Nd", 0.5952, 0.9527, 0.5642], ["O", 0.3713, 0.8674, 0.5571], ["O", 0.7453, 0.6952, 0.8346], ["Ga", 0.6951, 0.6195, 0.7668], ["O", 0.6202, 0.8389, 0.8175], ["Ga", 0.947, 0.4897, 0.5554], ["Ga", 0.1247, 0.4346, 0.7902], ["O", 0.5314, 0.9558, 0.6454], ["O", 0.9935, 0.5947, 0.6728], ["O", 0.4054, 0.3078, 0.5448], ["Nd", 0.614, 0.3408, 0.5175], ["Nd", 0.5891, 0.6703, 0.3309], ["Ga", 0.5856, 0.9123, 0.7636], ["O", 0.4105, 0.1153, 0.4799], ["O", 0.1785, 0.5656, 0.4317], ["O", 0.8752, 0.1651, 0.1988], ["Ga", 0.8359, 0.1963, 0.7388], ["O", 0.458, 0.9226, 0.4386], ["O", 0.4902, 0.4057, 0.6486], ["Ga", 0.0807, 0.2041, 0.4427], ["O", 0.2176, 0.141, 0.8486], ["Ga", 0.5583, 0.1179, 0.4381], ["O", 0.831, 0.8121, 0.3471], ["Nd", 0.8227, 0.8806, 0.6702], ["Ga", 0.8703, 0.6806, 0.3648], ["O", 0.6022, 0.7977, 0.4972], ["O", 0.8813, 0.4201, 0.4927], ["O", 0.6745, 0.1493, 0.2795], ["Ga", 0.3112, 0.0978, 0.3223], ["O", 0.8901, 0.5987, 0.3095], ["O", 0.4482, 0.7719, 0.7282], ["Nd", 0.1489, 0.7895, 0.6069], ["O", 0.7409, 0.935, 0.4209], ["O", 0.8161, 0.5562, 0.7499], ["Ga", 0.9415, 0.2549, 0.6317], ["O", 0.8825, 0.2968, 0.5739], ["Ga", 0.3191, 0.8385, 0.7272], ["Ga", 0.2271, 0.4836, 0.5869], ["O", 0.9259, 0.3712, 0.2837], ["Ga", 0.5907, 0.0182, 0.3263], ["O", 0.6561, 0.9018, 0.3294], ["Ga", 0.8223, 0.664, 0.5848], ["O", 0.9385, 0.8405, 0.6027], ["O", 0.5156, 0.528, 0.7552], ["Ga", 0.8162, 0.4217, 0.7995], ["O", 0.9692, 0.267, 0.4601], ["O", 0.4472, 0.6767, 0.3975], ["O", 0.9847, 0.7054, 0.4166], ["O", 0.6086, 0.783, 0.6266], ["O", 0.405, 0.9179, 0.3291], ["O", 0.2506, 0.9679, 0.2752], ["O", 0.2388, 0.364, 0.8024], ["O", 0.2098, 0.5143, 0.7313], ["O", 0.1896, 0.1537, 0.7419], ["O", 0.9581, 0.0168, 0.8249], ["O", 0.5651, 0.5032, 0.4724], ["O", 0.9181, 0.1154, 0.3065], ["O", 0.4663, 0.2267, 0.8155], ["O", 0.7478, 0.4511, 0.8542], ["O", 0.2333, 0.211, 0.3056], ["O", 0.7865, 0.7957, 0.7479], ["O", 0.2564, 0.0192, 0.3836], ["O", 0.0305, 0.8668, 0.6958], ["Ga", 0.2924, 0.3558, 0.5139], ["O", 0.6557, 0.1454, 0.5017], ["Nd", 0.3101, 0.3809, 0.7095], ["O", 0.1157, 0.3959, 0.6461], ["O", 0.0197, 0.0983, 0.3878], ["Ga", 0.449, 0.7567, 0.6588], ["Nd", 0.0522, 0.0576, 0.5673], ["Ga", 0.5389, 0.1645, 0.7706], ["Ga", 0.842, 0.6302, 0.8659], ["Ga", 0.9975, 0.4418, 0.4403], ["Ga", 0.5603, 0.5879, 0.6263], ["O", 0.3652, 0.5399, 0.5329], ["O", 0.7352, 0.6321, 0.6538], ["Ga", 0.3219, 0.9702, 0.5231], ["Ga", 0.2898, 0.4998, 0.4026], ["Ga", 0.4817, 0.0804, 0.6584], ["Ga", 0.1848, 0.0373, 0.6955], ["Ga", 0.5511, 0.4318, 0.4103], ["Ga", 0.1175, 0.6635, 0.8232], ["O", 0.7867, 0.4766, 0.5849], ["Nd", 0.7254, 0.344, 0.333], ["O", 0.2511, 0.3594, 0.448], ["Ga", 0.7993, 0.8761, 0.8102], ["O", 0.2665, 0.7261, 0.6644], ["O", 0.9744, 0.6761, 0.5402], ["O", 0.9952, 0.4906, 0.7962], ["O", 0.8332, 0.0484, 0.5275], ["Nd", 0.2365, 0.7839, 0.3925], ["O", 0.1546, 0.307, 0.559], ["O", 0.485, 0.5175, 0.2728], ["O", 0.9088, 0.8569, 0.4981], ["Ga", 0.5514, 0.8358, 0.4304], ["H", 0.9842, 0.6338, 0.3003], ["H", 0.9651, 0.231, 0.1885], ["H", 0.3551, 0.8976, 0.298], ["H", 0.1754, 0.9586, 0.2561], ["H", 0.4213, 0.3969, 0.8918], ["H", 0.3107, 0.1698, 0.8361], ["H", 0.5288, 0.3064, 0.8342], ["H", 0.1715, 0.0458, 0.857]]}, "definitions": "The barrier for holes is the channel's valence edge less the insulator's, and that for electrons is the insulator's conduction edge less the channel's. By our own rule, the glass's valence edge passes over one filled level for every 20 anions, which in oxides usually puts it 0.2 to 0.7 eV under the highest, and with nitrogen can put it further. Its conduction edge passes over up to as many empty levels that are spread over fewer than ten atoms.", "run_times": ["r²SCAN and HSE06 on the channel in our DFT code, 2 runs (3 to 12 atoms): 24 to 45 s each on 16 vCPUs (AMD EPYC, Intel Xeon).", "melt, quench and vibrations of the glass with PET-MAD, 6 runs (115 atoms): 2,088 to 3,039 s each on 4 vCPUs (AMD EPYC).", "r²SCAN relaxation of the glass in our DFT code, 6 runs (115 atoms): 258 to 354 s each on 16 vCPUs (AMD EPYC, Intel Xeon).", "levels of the glass in our DFT code, once with HSE06 and twice with dielectric-dependent PBE0, 6 runs (115 atoms): 352 to 759 s each on 16 vCPUs (AMD EPYC, Intel Xeon).", "melt and quench of the film with PET-MAD, 16 runs (147 atoms): 2,520 to 6,154 s each on 4 vCPUs (AMD EPYC).", "relaxation of the sheet on the film with PET-MAD and D3, 16 runs (183 atoms): 361 to 1,221 s each on 4 vCPUs (AMD EPYC, Intel Xeon).", "r²SCAN+rVV10 relaxation of the stack in our DFT code, 16 runs (183 atoms): 110 to 322 s each on 16 vCPUs (AMD EPYC, Intel Xeon)."]}